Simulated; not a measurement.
{"formula": "Mg2CuAu4Sn", "space_group": "R-3m", "property": "Mössbauer parameters", "of": {"nucleus": "197Au"}, "method": {"name": "r²SCAN", "program": "dft", "known_error": "Those of linear gold(I) were 11 to 38% too small, and those of square-planar gold(III) up to 1.9 mm/s off, most of all where the measured one is near zero."}, "notes": ["Spin–orbit coupling is left out, which can move the gradients at and beside Au and Sn. In our tests it moved some heavy elements' by next to nothing, and Bi's in Bi₂Se₃ by over half.", "The line was fitted to shifts from −1.47 to +2.45 mm/s, so one outside that range may be further off."], "caution": "Some of these results are doubtful; see the notes after them.", "structure": {"cell": {"a": 4.572, "c": 23.277}, "sites": [["Mg", "6c", 0, 0, 0.2531], ["Cu", "3a", 0, 0, 0], ["Au", "6c", 0, 0, 0.1155], ["Au", "6c", 0, 0, 0.3687], ["Sn", "3b", 0, 0, 0.5]], "relaxed_in": "r²SCAN", "starting_structure": "a calculated one from the Alexandria database"}, "values": {"sites": {"Au1": {"isomer_shift_mm_per_s": null, "quadrupole_splitting_mm_per_s": -0.33, "Vzz_1e21_V_per_m2": -3.09, "asymmetry": 0, "Vzz_axis": "along c (towards a neighbouring Cu)"}, "Au2": {"isomer_shift_mm_per_s": null, "quadrupole_splitting_mm_per_s": 0.83, "Vzz_1e21_V_per_m2": 7.81, "asymmetry": 0, "Vzz_axis": "along c (towards a neighbouring Mg)"}}}, "ground_state": {"method": "r²SCAN", "program": "dft", "energy_above_hull_meV_per_atom": 68, "magnetic_order": "none"}, "notes_on_the_results": {"notes": ["The parameters are for atoms at rest. Velocities are for the γ ray of 77.3 keV. The splitting has the sign of eQVzz, for the ground level's tabulated quadrupole moment Q of +547 mb (Stone, IAEA, INDC(NDS)-0833, 2021). A site's number counts its element's sites in the structure's order.", "At Au1 the isomer shift comes out as +3.94 mm/s.", "At Au1, a coarser mesh of k-points changes the quadrupole splitting by 0.02 mm/s.", "At Au2 the isomer shift comes out as +2.42 mm/s.", "By Löwdin's projections in the DFT code, Au1's d orbitals hold 9.76 electrons, and dxy + dx²−y² − (dxz + dyz)/2 − dz² is −0.02, with z along the axis of Vzz; Au2's d orbitals hold 9.80 electrons, and dxy + dx²−y² − (dxz + dyz)/2 − dz² is +0.02, with z along the axis of Vzz. These counts move charge from anions to cations, so they compare only between sites with like neighbours, and to about 0.03 electron. A positive imbalance makes Vzz more positive, but uneven p orbitals, which aren't counted, often outweigh it.", "The isomer shift is against a source in Pt, from the density at the nucleus by a straight line that is fitted to the measured shifts of 12 sites. It misses those by nearly a fifth of their range, so the shift isn't given as a value."]}, "run_times": {"this_property": ["r²SCAN single point with electric field gradients (8 atoms, 2,916 k-points): 62 s on 4 vCPUs (Intel Xeon).", "r²SCAN single point with electric field gradients on a coarser k-mesh as a check (8 atoms, 1,372 k-points): 72 s on 4 vCPUs (Intel Xeon).", "r²SCAN single point (8 atoms, 784 k-points): 25 s on 4 vCPUs (AMD EPYC).", "Together these used 11 vCPU-minutes."]}}